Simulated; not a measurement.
{"series": "Trapped holes in amorphous In–Ga–Zn oxides with In:Zn = 1:1", "what_changes": "Ga's share of the cations, and the rate of cooling where the members' names differ in it", "about": "These values are gathered from the members' own records, and the series may have further members that aren't given here. A pair of members is compared in the methods that have both. The methods disagree on it if two put it in opposite orders, each by more than any stated margin, and it's otherwise too close to tell if one is within that margin. Signs are counted likewise. A percentage is null where the mean size is within the margin. Agreement between methods doesn't show that they're right.", "quantities": [{"quantity": "the mean over sites of the level (+2/0) from the conduction edge, in eV", "methods_and_checks": ["Plane-wave PAW DFT in our DFT code, in periodic amorphous cells of about 72 metal atoms that a learned potential quenched and r²SCAN relaxed. r²SCAN found the structures, and the hybrids are single points there. DD-PBE0 has 1/ε∞ of exact exchange, and HISS is a double range-separated hybrid. Each site is an O that was chosen for having the largest share of its cell's highest filled level in r²SCAN. \"HSE06, relaxed\" is no single point, but has each structure converged again in HSE06. At each charge DFT relaxed starting structures about the site. Where a first round of those gave a form of the wanted sort, with an even number of electrons, a learned potential proposed more. The lowest form of that sort was taken, which needn't be the lowest in the cell. Where hops were searched, it then settled, step by step, into any lower minimum that it reaches with its charge kept, either over less than 0.2 eV or, if that minimum is no hop away, by a way no higher than its lowest hop. The film wasn't annealed about it. No atom comes or goes, and charge 0 is the perfect film. At +2 two O are bonded, as a peroxide. The first starts lay within about 3.5 Å of the chosen O, and were followed wherever they relaxed to. At +1 one hole is trapped, within 4.2 Å of the chosen O, and may lie on other atoms. A single hole counts as trapped if two atoms have at least 0.45 of its spin in r²SCAN, by Hirshfeld's moments. r²SCAN tends to spread a hole, and to distort the film too little about it. It may find none where a hybrid would, and the hybrids' single points may bind one too weakly. That, or a missed form, would make the correlation energy U too low. So a hole was also relaxed in HSE06 directly, with the metals pushed back from one O near the defect, and the spin set there. It began from r²SCAN's lowest minimum, or from the form with no hole, and r²SCAN's starts may include its result. In \"HSE06, relaxed\", levels and comparisons between sites take the lower of the two forms, unless that hole went over 4.2 Å away. Where it's over 0.1 eV the lower, those comparisons leave out the other methods' values that involve this charge, as a film's means always do. They leave out those values in every method where HSE06's hole didn't stay at the defect, and r²SCAN's lies over 0.2 eV above one that spread or went elsewhere. A formation energy has the Fermi level at the same method's conduction edge and has Kumagai and Oba's correction for a charge's images. A level (q/q′) is the Fermi level at which those charges' lowest forms tie. Unless they say otherwise, levels are counted from the same method's conduction edge in the perfect cell, with its atoms at rest, so a positive one is in the band. The valence edge is that cell's highest filled level, and a level under it means that the holes would rather be in the band. Two charges' forms may lie at different places, and what is calculated from both then includes the energy of that move. A site that has no such form, as one that traps nothing, has no value. Two sites that lead to one form count once. The methods share their sites, so they can agree on a difference that is only the sites' scatter. At 30 sites of ten such defects in three compositions, r²SCAN's search was repeated with up to twice the starts and other random shakes. Of their 55 forms, 51 kept their energy within 0.05 eV. The other four differed by 0.3 to 0.5 eV (20 to 35% of r²SCAN's mean gap), two each way, so a search can miss a lower form. In cells four times as large, relaxed again in r²SCAN at the lower cutoff and with no new search, 55 formation energies moved by 0.13 eV, and 39 levels by 0.12 (root mean squares; both about 9% of that gap). Those of charged added O, of two holes and of two trapped electrons moved by up to 0.5. One lone hole spread further there. At the same structures, 16 r²SCAN levels differed in VASP by 0.04 eV, and 47 formation energies by 0.08 (root mean squares; 3 and 6% of that gap). From each method's conduction edge, 27 two-electron levels of added O, and of N, F or Cl in an O's place, lay on average 0.60 eV higher in r²SCAN than in the RPA with G₀W₀'s edge, and 0.42 higher in HSE06 (20 and 14% of G₀W₀'s gap). DD-PBE0's and HISS's differed from the RPA's by 2 and 4% of it (root mean squares). No energy or level of this defect in an amorphous film was compared with a measurement, so those and their trends with composition are unchecked. We found no sound measured energy of a peroxide of In, Ga or Zn. In crystals, the enthalpies of making Li₂O₂, SrO₂ and BaO₂ from their metals' oxides and O₂ were compared with measured ones, at 298 K and with r²SCAN's harmonic modes. HSE06's were too high by 0.29 eV for each added O (a root mean square; 49% of their size), which misses our bar of 0.2 eV, DD-PBE0's by 49%, HISS's by 41% and r²SCAN's by 27%. HSE06's changes between metals were off by 17% of the measured changes, within our bar of 50%. In crystalline β-Ga₂O₃ a spin resonance is put down to a hole that traps itself on one O, though that is disputed. r²SCAN's search found none there, which is a miss. HSE06's direct relaxation was added after that, and so doesn't count, but traps one, with its level 0.14 eV (3% of the gap) over the valence edge. HSE06's gap of amorphous InGaZnO₄ is 21% under measured ones, and DD-PBE0's and HISS's are 8 to 9% over."], "members": [{"member": "In:Ga:Zn = 1:0:1, cooled at 10 K/ps", "note": "Over 6 of 7 sites, with a standard error of about 0.10.", "r²SCAN": -1.01, "HSE06": -1.15, "DD-PBE0": -1.45, "HISS": -1.61, "HSE06, relaxed": -1.18}, {"member": "In:Ga:Zn = 2:1:2, cooled at 10 K/ps", "note": "Over 7 of 7 sites, with a standard error of about 0.10.", "r²SCAN": -1.3, "HSE06": -1.49, "DD-PBE0": -1.86, "HISS": -1.96, "HSE06, relaxed": -1.51}, {"member": "In:Ga:Zn = 1:1:1, cooled at 10 K/ps", "note": "Over 8 of 8 sites, with a standard error of about 0.06.", "r²SCAN": -1.5, "HSE06": -1.69, "DD-PBE0": -2.1, "HISS": -2.15, "HSE06, relaxed": -1.71}, {"member": "In:Ga:Zn = 1:2:1, cooled at 10 K/ps", "note": "Over 8 of 8 sites, with a standard error of about 0.08.", "r²SCAN": -1.59, "HSE06": -1.8, "DD-PBE0": -2.27, "HISS": -2.28, "HSE06, relaxed": -1.82}, {"member": "In:Ga:Zn = 1:4:1, cooled at 10 K/ps", "note": "Over 8 of 8 sites, with a standard error of about 0.08.", "r²SCAN": -1.8, "HSE06": -2.02, "DD-PBE0": -2.52, "HISS": -2.49, "HSE06, relaxed": -2.04}], "agreement": {"margin": 0.15, "all methods": {"on_each_member's_sign": {"agree": 5, "disagree": 0}, "on_each_pair's_order": {"agree": 9, "disagree": 0, "too_close_to_tell": 1}}, "HSE06 against r²SCAN": {"on_each_member's_sign": {"agree": 5, "disagree": 0}, "on_each_pair's_order": {"agree": 9, "disagree": 0, "too_close_to_tell": 1}, "mean_difference": -0.19, "mean_absolute_difference_as_percent_of_the_mean_size": 13.2, "mean_absolute_difference_in_changes_between_members_as_percent_of_their_mean_size": 9.6}, "DD-PBE0 against r²SCAN": {"on_each_member's_sign": {"agree": 5, "disagree": 0}, "on_each_pair's_order": {"agree": 9, "disagree": 0, "too_close_to_tell": 1}, "mean_difference": -0.6, "mean_absolute_difference_as_percent_of_the_mean_size": 41.7, "mean_absolute_difference_in_changes_between_members_as_percent_of_their_mean_size": 36.4}, "HISS against r²SCAN": {"on_each_member's_sign": {"agree": 5, "disagree": 0}, "on_each_pair's_order": {"agree": 9, "disagree": 0, "too_close_to_tell": 1}, "mean_difference": -0.658, "mean_absolute_difference_as_percent_of_the_mean_size": 45.7, "mean_absolute_difference_in_changes_between_members_as_percent_of_their_mean_size": 11.8}, "HSE06, relaxed against r²SCAN": {"on_each_member's_sign": {"agree": 5, "disagree": 0}, "on_each_pair's_order": {"agree": 9, "disagree": 0, "too_close_to_tell": 1}, "mean_difference": -0.212, "mean_absolute_difference_as_percent_of_the_mean_size": 14.7, "mean_absolute_difference_in_changes_between_members_as_percent_of_their_mean_size": 8.6}}}, {"quantity": "the mean over sites of the level (+2/+1) from the conduction edge, in eV", "methods_and_checks": ["Plane-wave PAW DFT in our DFT code, in periodic amorphous cells of about 72 metal atoms that a learned potential quenched and r²SCAN relaxed. r²SCAN found the structures, and the hybrids are single points there. DD-PBE0 has 1/ε∞ of exact exchange, and HISS is a double range-separated hybrid. Each site is an O that was chosen for having the largest share of its cell's highest filled level in r²SCAN. \"HSE06, relaxed\" is no single point, but has each structure converged again in HSE06. At each charge DFT relaxed starting structures about the site. Where a first round of those gave a form of the wanted sort, with an even number of electrons, a learned potential proposed more. The lowest form of that sort was taken, which needn't be the lowest in the cell. Where hops were searched, it then settled, step by step, into any lower minimum that it reaches with its charge kept, either over less than 0.2 eV or, if that minimum is no hop away, by a way no higher than its lowest hop. The film wasn't annealed about it. No atom comes or goes, and charge 0 is the perfect film. At +2 two O are bonded, as a peroxide. The first starts lay within about 3.5 Å of the chosen O, and were followed wherever they relaxed to. At +1 one hole is trapped, within 4.2 Å of the chosen O, and may lie on other atoms. A single hole counts as trapped if two atoms have at least 0.45 of its spin in r²SCAN, by Hirshfeld's moments. r²SCAN tends to spread a hole, and to distort the film too little about it. It may find none where a hybrid would, and the hybrids' single points may bind one too weakly. That, or a missed form, would make the correlation energy U too low. So a hole was also relaxed in HSE06 directly, with the metals pushed back from one O near the defect, and the spin set there. It began from r²SCAN's lowest minimum, or from the form with no hole, and r²SCAN's starts may include its result. In \"HSE06, relaxed\", levels and comparisons between sites take the lower of the two forms, unless that hole went over 4.2 Å away. Where it's over 0.1 eV the lower, those comparisons leave out the other methods' values that involve this charge, as a film's means always do. They leave out those values in every method where HSE06's hole didn't stay at the defect, and r²SCAN's lies over 0.2 eV above one that spread or went elsewhere. A formation energy has the Fermi level at the same method's conduction edge and has Kumagai and Oba's correction for a charge's images. A level (q/q′) is the Fermi level at which those charges' lowest forms tie. Unless they say otherwise, levels are counted from the same method's conduction edge in the perfect cell, with its atoms at rest, so a positive one is in the band. The valence edge is that cell's highest filled level, and a level under it means that the holes would rather be in the band. Two charges' forms may lie at different places, and what is calculated from both then includes the energy of that move. A site that has no such form, as one that traps nothing, has no value. Two sites that lead to one form count once. The methods share their sites, so they can agree on a difference that is only the sites' scatter. At 30 sites of ten such defects in three compositions, r²SCAN's search was repeated with up to twice the starts and other random shakes. Of their 55 forms, 51 kept their energy within 0.05 eV. The other four differed by 0.3 to 0.5 eV (20 to 35% of r²SCAN's mean gap), two each way, so a search can miss a lower form. In cells four times as large, relaxed again in r²SCAN at the lower cutoff and with no new search, 55 formation energies moved by 0.13 eV, and 39 levels by 0.12 (root mean squares; both about 9% of that gap). Those of charged added O, of two holes and of two trapped electrons moved by up to 0.5. One lone hole spread further there. At the same structures, 16 r²SCAN levels differed in VASP by 0.04 eV, and 47 formation energies by 0.08 (root mean squares; 3 and 6% of that gap). From each method's conduction edge, 27 two-electron levels of added O, and of N, F or Cl in an O's place, lay on average 0.60 eV higher in r²SCAN than in the RPA with G₀W₀'s edge, and 0.42 higher in HSE06 (20 and 14% of G₀W₀'s gap). DD-PBE0's and HISS's differed from the RPA's by 2 and 4% of it (root mean squares). No energy or level of this defect in an amorphous film was compared with a measurement, so those and their trends with composition are unchecked. We found no sound measured energy of a peroxide of In, Ga or Zn. In crystals, the enthalpies of making Li₂O₂, SrO₂ and BaO₂ from their metals' oxides and O₂ were compared with measured ones, at 298 K and with r²SCAN's harmonic modes. HSE06's were too high by 0.29 eV for each added O (a root mean square; 49% of their size), which misses our bar of 0.2 eV, DD-PBE0's by 49%, HISS's by 41% and r²SCAN's by 27%. HSE06's changes between metals were off by 17% of the measured changes, within our bar of 50%. In crystalline β-Ga₂O₃ a spin resonance is put down to a hole that traps itself on one O, though that is disputed. r²SCAN's search found none there, which is a miss. HSE06's direct relaxation was added after that, and so doesn't count, but traps one, with its level 0.14 eV (3% of the gap) over the valence edge. HSE06's gap of amorphous InGaZnO₄ is 21% under measured ones, and DD-PBE0's and HISS's are 8 to 9% over."], "members": [{"member": "In:Ga:Zn = 1:0:1, cooled at 10 K/ps", "note": "Over 5 of 7 sites, with a standard error of about 0.19. Those that have it needn't be typical.", "HSE06, relaxed": -0.7}, {"member": "In:Ga:Zn = 2:1:2, cooled at 10 K/ps", "note": "Over 7 of 7 sites, with a standard error of about 0.15.", "HSE06, relaxed": -1.21}, {"member": "In:Ga:Zn = 1:1:1, cooled at 10 K/ps", "note": "Over 8 of 8 sites, with a standard error of about 0.07.", "HSE06, relaxed": -1.4}, {"member": "In:Ga:Zn = 1:2:1, cooled at 10 K/ps", "note": "Over 8 of 8 sites, with a standard error of about 0.09.", "HSE06, relaxed": -1.42}, {"member": "In:Ga:Zn = 1:4:1, cooled at 10 K/ps", "note": "Over 7 of 8 sites, with a standard error of about 0.13.", "HSE06, relaxed": -1.78}]}, {"quantity": "the mean over sites of the level (+1/0) from the conduction edge, in eV", "methods_and_checks": ["Plane-wave PAW DFT in our DFT code, in periodic amorphous cells of about 72 metal atoms that a learned potential quenched and r²SCAN relaxed. r²SCAN found the structures, and the hybrids are single points there. DD-PBE0 has 1/ε∞ of exact exchange, and HISS is a double range-separated hybrid. Each site is an O that was chosen for having the largest share of its cell's highest filled level in r²SCAN. \"HSE06, relaxed\" is no single point, but has each structure converged again in HSE06. At each charge DFT relaxed starting structures about the site. Where a first round of those gave a form of the wanted sort, with an even number of electrons, a learned potential proposed more. The lowest form of that sort was taken, which needn't be the lowest in the cell. Where hops were searched, it then settled, step by step, into any lower minimum that it reaches with its charge kept, either over less than 0.2 eV or, if that minimum is no hop away, by a way no higher than its lowest hop. The film wasn't annealed about it. No atom comes or goes, and charge 0 is the perfect film. At +2 two O are bonded, as a peroxide. The first starts lay within about 3.5 Å of the chosen O, and were followed wherever they relaxed to. At +1 one hole is trapped, within 4.2 Å of the chosen O, and may lie on other atoms. A single hole counts as trapped if two atoms have at least 0.45 of its spin in r²SCAN, by Hirshfeld's moments. r²SCAN tends to spread a hole, and to distort the film too little about it. It may find none where a hybrid would, and the hybrids' single points may bind one too weakly. That, or a missed form, would make the correlation energy U too low. So a hole was also relaxed in HSE06 directly, with the metals pushed back from one O near the defect, and the spin set there. It began from r²SCAN's lowest minimum, or from the form with no hole, and r²SCAN's starts may include its result. In \"HSE06, relaxed\", levels and comparisons between sites take the lower of the two forms, unless that hole went over 4.2 Å away. Where it's over 0.1 eV the lower, those comparisons leave out the other methods' values that involve this charge, as a film's means always do. They leave out those values in every method where HSE06's hole didn't stay at the defect, and r²SCAN's lies over 0.2 eV above one that spread or went elsewhere. A formation energy has the Fermi level at the same method's conduction edge and has Kumagai and Oba's correction for a charge's images. A level (q/q′) is the Fermi level at which those charges' lowest forms tie. Unless they say otherwise, levels are counted from the same method's conduction edge in the perfect cell, with its atoms at rest, so a positive one is in the band. The valence edge is that cell's highest filled level, and a level under it means that the holes would rather be in the band. Two charges' forms may lie at different places, and what is calculated from both then includes the energy of that move. A site that has no such form, as one that traps nothing, has no value. Two sites that lead to one form count once. The methods share their sites, so they can agree on a difference that is only the sites' scatter. At 30 sites of ten such defects in three compositions, r²SCAN's search was repeated with up to twice the starts and other random shakes. Of their 55 forms, 51 kept their energy within 0.05 eV. The other four differed by 0.3 to 0.5 eV (20 to 35% of r²SCAN's mean gap), two each way, so a search can miss a lower form. In cells four times as large, relaxed again in r²SCAN at the lower cutoff and with no new search, 55 formation energies moved by 0.13 eV, and 39 levels by 0.12 (root mean squares; both about 9% of that gap). Those of charged added O, of two holes and of two trapped electrons moved by up to 0.5. One lone hole spread further there. At the same structures, 16 r²SCAN levels differed in VASP by 0.04 eV, and 47 formation energies by 0.08 (root mean squares; 3 and 6% of that gap). From each method's conduction edge, 27 two-electron levels of added O, and of N, F or Cl in an O's place, lay on average 0.60 eV higher in r²SCAN than in the RPA with G₀W₀'s edge, and 0.42 higher in HSE06 (20 and 14% of G₀W₀'s gap). DD-PBE0's and HISS's differed from the RPA's by 2 and 4% of it (root mean squares). No energy or level of this defect in an amorphous film was compared with a measurement, so those and their trends with composition are unchecked. We found no sound measured energy of a peroxide of In, Ga or Zn. In crystals, the enthalpies of making Li₂O₂, SrO₂ and BaO₂ from their metals' oxides and O₂ were compared with measured ones, at 298 K and with r²SCAN's harmonic modes. HSE06's were too high by 0.29 eV for each added O (a root mean square; 49% of their size), which misses our bar of 0.2 eV, DD-PBE0's by 49%, HISS's by 41% and r²SCAN's by 27%. HSE06's changes between metals were off by 17% of the measured changes, within our bar of 50%. In crystalline β-Ga₂O₃ a spin resonance is put down to a hole that traps itself on one O, though that is disputed. r²SCAN's search found none there, which is a miss. HSE06's direct relaxation was added after that, and so doesn't count, but traps one, with its level 0.14 eV (3% of the gap) over the valence edge. HSE06's gap of amorphous InGaZnO₄ is 21% under measured ones, and DD-PBE0's and HISS's are 8 to 9% over."], "members": [{"member": "In:Ga:Zn = 1:0:1, cooled at 10 K/ps", "note": "Over 6 of 7 sites, with a standard error of about 0.05.", "HSE06, relaxed": -1.6}, {"member": "In:Ga:Zn = 2:1:2, cooled at 10 K/ps", "note": "Over 7 of 7 sites, with a standard error of about 0.06.", "HSE06, relaxed": -1.82}, {"member": "In:Ga:Zn = 1:1:1, cooled at 10 K/ps", "note": "Over 8 of 8 sites, with a standard error of about 0.07.", "HSE06, relaxed": -2.02}, {"member": "In:Ga:Zn = 1:2:1, cooled at 10 K/ps", "note": "Over 8 of 8 sites, with a standard error of about 0.09.", "HSE06, relaxed": -2.22}, {"member": "In:Ga:Zn = 1:4:1, cooled at 10 K/ps", "note": "Over 7 of 8 sites, with a standard error of about 0.08.", "HSE06, relaxed": -2.4}]}, {"quantity": "the mean over sites of the level (+2/0) over the valence edge, in eV", "methods_and_checks": ["Plane-wave PAW DFT in our DFT code, in periodic amorphous cells of about 72 metal atoms that a learned potential quenched and r²SCAN relaxed. r²SCAN found the structures, and the hybrids are single points there. DD-PBE0 has 1/ε∞ of exact exchange, and HISS is a double range-separated hybrid. Each site is an O that was chosen for having the largest share of its cell's highest filled level in r²SCAN. \"HSE06, relaxed\" is no single point, but has each structure converged again in HSE06. At each charge DFT relaxed starting structures about the site. Where a first round of those gave a form of the wanted sort, with an even number of electrons, a learned potential proposed more. The lowest form of that sort was taken, which needn't be the lowest in the cell. Where hops were searched, it then settled, step by step, into any lower minimum that it reaches with its charge kept, either over less than 0.2 eV or, if that minimum is no hop away, by a way no higher than its lowest hop. The film wasn't annealed about it. No atom comes or goes, and charge 0 is the perfect film. At +2 two O are bonded, as a peroxide. The first starts lay within about 3.5 Å of the chosen O, and were followed wherever they relaxed to. At +1 one hole is trapped, within 4.2 Å of the chosen O, and may lie on other atoms. A single hole counts as trapped if two atoms have at least 0.45 of its spin in r²SCAN, by Hirshfeld's moments. r²SCAN tends to spread a hole, and to distort the film too little about it. It may find none where a hybrid would, and the hybrids' single points may bind one too weakly. That, or a missed form, would make the correlation energy U too low. So a hole was also relaxed in HSE06 directly, with the metals pushed back from one O near the defect, and the spin set there. It began from r²SCAN's lowest minimum, or from the form with no hole, and r²SCAN's starts may include its result. In \"HSE06, relaxed\", levels and comparisons between sites take the lower of the two forms, unless that hole went over 4.2 Å away. Where it's over 0.1 eV the lower, those comparisons leave out the other methods' values that involve this charge, as a film's means always do. They leave out those values in every method where HSE06's hole didn't stay at the defect, and r²SCAN's lies over 0.2 eV above one that spread or went elsewhere. A formation energy has the Fermi level at the same method's conduction edge and has Kumagai and Oba's correction for a charge's images. A level (q/q′) is the Fermi level at which those charges' lowest forms tie. Unless they say otherwise, levels are counted from the same method's conduction edge in the perfect cell, with its atoms at rest, so a positive one is in the band. The valence edge is that cell's highest filled level, and a level under it means that the holes would rather be in the band. Two charges' forms may lie at different places, and what is calculated from both then includes the energy of that move. A site that has no such form, as one that traps nothing, has no value. Two sites that lead to one form count once. The methods share their sites, so they can agree on a difference that is only the sites' scatter. At 30 sites of ten such defects in three compositions, r²SCAN's search was repeated with up to twice the starts and other random shakes. Of their 55 forms, 51 kept their energy within 0.05 eV. The other four differed by 0.3 to 0.5 eV (20 to 35% of r²SCAN's mean gap), two each way, so a search can miss a lower form. In cells four times as large, relaxed again in r²SCAN at the lower cutoff and with no new search, 55 formation energies moved by 0.13 eV, and 39 levels by 0.12 (root mean squares; both about 9% of that gap). Those of charged added O, of two holes and of two trapped electrons moved by up to 0.5. One lone hole spread further there. At the same structures, 16 r²SCAN levels differed in VASP by 0.04 eV, and 47 formation energies by 0.08 (root mean squares; 3 and 6% of that gap). From each method's conduction edge, 27 two-electron levels of added O, and of N, F or Cl in an O's place, lay on average 0.60 eV higher in r²SCAN than in the RPA with G₀W₀'s edge, and 0.42 higher in HSE06 (20 and 14% of G₀W₀'s gap). DD-PBE0's and HISS's differed from the RPA's by 2 and 4% of it (root mean squares). No energy or level of this defect in an amorphous film was compared with a measurement, so those and their trends with composition are unchecked. We found no sound measured energy of a peroxide of In, Ga or Zn. In crystals, the enthalpies of making Li₂O₂, SrO₂ and BaO₂ from their metals' oxides and O₂ were compared with measured ones, at 298 K and with r²SCAN's harmonic modes. HSE06's were too high by 0.29 eV for each added O (a root mean square; 49% of their size), which misses our bar of 0.2 eV, DD-PBE0's by 49%, HISS's by 41% and r²SCAN's by 27%. HSE06's changes between metals were off by 17% of the measured changes, within our bar of 50%. In crystalline β-Ga₂O₃ a spin resonance is put down to a hole that traps itself on one O, though that is disputed. r²SCAN's search found none there, which is a miss. HSE06's direct relaxation was added after that, and so doesn't count, but traps one, with its level 0.14 eV (3% of the gap) over the valence edge. HSE06's gap of amorphous InGaZnO₄ is 21% under measured ones, and DD-PBE0's and HISS's are 8 to 9% over."], "members": [{"member": "In:Ga:Zn = 1:0:1, cooled at 10 K/ps", "note": "Over 6 of 7 sites, with a standard error of about 0.10.", "r²SCAN": -0.11, "HSE06": 0.81, "DD-PBE0": 1.18, "HISS": 1.24, "HSE06, relaxed": 0.85}, {"member": "In:Ga:Zn = 2:1:2, cooled at 10 K/ps", "note": "Over 7 of 7 sites, with a standard error of about 0.11.", "r²SCAN": -0.07, "HSE06": 0.85, "DD-PBE0": 1.32, "HISS": 1.3, "HSE06, relaxed": 0.88}, {"member": "In:Ga:Zn = 1:1:1, cooled at 10 K/ps", "note": "Over 8 of 8 sites, with a standard error of about 0.06.", "r²SCAN": -0.13, "HSE06": 0.8, "DD-PBE0": 1.33, "HISS": 1.24, "HSE06, relaxed": 0.83}, {"member": "In:Ga:Zn = 1:2:1, cooled at 10 K/ps", "note": "Over 8 of 8 sites, with a standard error of about 0.06.", "r²SCAN": -0.02, "HSE06": 0.92, "DD-PBE0": 1.52, "HISS": 1.38, "HSE06, relaxed": 0.95}, {"member": "In:Ga:Zn = 1:4:1, cooled at 10 K/ps", "note": "Over 8 of 8 sites, with a standard error of about 0.09.", "r²SCAN": -0.03, "HSE06": 0.92, "DD-PBE0": 1.57, "HISS": 1.4, "HSE06, relaxed": 0.93}], "agreement": {"margin": 0.15, "all methods": {"on_each_member's_sign": {"agree": 0, "disagree": 0, "too_close_to_tell": 5}, "on_each_pair's_order": {"agree": 0, "disagree": 0, "too_close_to_tell": 10}}, "HSE06 against r²SCAN": {"on_each_member's_sign": {"agree": 0, "disagree": 0, "too_close_to_tell": 5}, "on_each_pair's_order": {"agree": 0, "disagree": 0, "too_close_to_tell": 10}, "mean_difference": 0.932, "mean_absolute_difference_as_percent_of_the_mean_size": null, "mean_absolute_difference_in_changes_between_members_as_percent_of_their_mean_size": null}, "DD-PBE0 against r²SCAN": {"on_each_member's_sign": {"agree": 0, "disagree": 0, "too_close_to_tell": 5}, "on_each_pair's_order": {"agree": 0, "disagree": 0, "too_close_to_tell": 10}, "mean_difference": 1.46, "mean_absolute_difference_as_percent_of_the_mean_size": null, "mean_absolute_difference_in_changes_between_members_as_percent_of_their_mean_size": null}, "HISS against r²SCAN": {"on_each_member's_sign": {"agree": 0, "disagree": 0, "too_close_to_tell": 5}, "on_each_pair's_order": {"agree": 0, "disagree": 0, "too_close_to_tell": 10}, "mean_difference": 1.38, "mean_absolute_difference_as_percent_of_the_mean_size": null, "mean_absolute_difference_in_changes_between_members_as_percent_of_their_mean_size": null}, "HSE06, relaxed against r²SCAN": {"on_each_member's_sign": {"agree": 0, "disagree": 0, "too_close_to_tell": 5}, "on_each_pair's_order": {"agree": 0, "disagree": 0, "too_close_to_tell": 10}, "mean_difference": 0.96, "mean_absolute_difference_as_percent_of_the_mean_size": null, "mean_absolute_difference_in_changes_between_members_as_percent_of_their_mean_size": null}}}, {"quantity": "the mean over sites of the level (+2/+1) over the valence edge, in eV", "methods_and_checks": ["Plane-wave PAW DFT in our DFT code, in periodic amorphous cells of about 72 metal atoms that a learned potential quenched and r²SCAN relaxed. r²SCAN found the structures, and the hybrids are single points there. DD-PBE0 has 1/ε∞ of exact exchange, and HISS is a double range-separated hybrid. Each site is an O that was chosen for having the largest share of its cell's highest filled level in r²SCAN. \"HSE06, relaxed\" is no single point, but has each structure converged again in HSE06. At each charge DFT relaxed starting structures about the site. Where a first round of those gave a form of the wanted sort, with an even number of electrons, a learned potential proposed more. The lowest form of that sort was taken, which needn't be the lowest in the cell. Where hops were searched, it then settled, step by step, into any lower minimum that it reaches with its charge kept, either over less than 0.2 eV or, if that minimum is no hop away, by a way no higher than its lowest hop. The film wasn't annealed about it. No atom comes or goes, and charge 0 is the perfect film. At +2 two O are bonded, as a peroxide. The first starts lay within about 3.5 Å of the chosen O, and were followed wherever they relaxed to. At +1 one hole is trapped, within 4.2 Å of the chosen O, and may lie on other atoms. A single hole counts as trapped if two atoms have at least 0.45 of its spin in r²SCAN, by Hirshfeld's moments. r²SCAN tends to spread a hole, and to distort the film too little about it. It may find none where a hybrid would, and the hybrids' single points may bind one too weakly. That, or a missed form, would make the correlation energy U too low. So a hole was also relaxed in HSE06 directly, with the metals pushed back from one O near the defect, and the spin set there. It began from r²SCAN's lowest minimum, or from the form with no hole, and r²SCAN's starts may include its result. In \"HSE06, relaxed\", levels and comparisons between sites take the lower of the two forms, unless that hole went over 4.2 Å away. Where it's over 0.1 eV the lower, those comparisons leave out the other methods' values that involve this charge, as a film's means always do. They leave out those values in every method where HSE06's hole didn't stay at the defect, and r²SCAN's lies over 0.2 eV above one that spread or went elsewhere. A formation energy has the Fermi level at the same method's conduction edge and has Kumagai and Oba's correction for a charge's images. A level (q/q′) is the Fermi level at which those charges' lowest forms tie. Unless they say otherwise, levels are counted from the same method's conduction edge in the perfect cell, with its atoms at rest, so a positive one is in the band. The valence edge is that cell's highest filled level, and a level under it means that the holes would rather be in the band. Two charges' forms may lie at different places, and what is calculated from both then includes the energy of that move. A site that has no such form, as one that traps nothing, has no value. Two sites that lead to one form count once. The methods share their sites, so they can agree on a difference that is only the sites' scatter. At 30 sites of ten such defects in three compositions, r²SCAN's search was repeated with up to twice the starts and other random shakes. Of their 55 forms, 51 kept their energy within 0.05 eV. The other four differed by 0.3 to 0.5 eV (20 to 35% of r²SCAN's mean gap), two each way, so a search can miss a lower form. In cells four times as large, relaxed again in r²SCAN at the lower cutoff and with no new search, 55 formation energies moved by 0.13 eV, and 39 levels by 0.12 (root mean squares; both about 9% of that gap). Those of charged added O, of two holes and of two trapped electrons moved by up to 0.5. One lone hole spread further there. At the same structures, 16 r²SCAN levels differed in VASP by 0.04 eV, and 47 formation energies by 0.08 (root mean squares; 3 and 6% of that gap). From each method's conduction edge, 27 two-electron levels of added O, and of N, F or Cl in an O's place, lay on average 0.60 eV higher in r²SCAN than in the RPA with G₀W₀'s edge, and 0.42 higher in HSE06 (20 and 14% of G₀W₀'s gap). DD-PBE0's and HISS's differed from the RPA's by 2 and 4% of it (root mean squares). No energy or level of this defect in an amorphous film was compared with a measurement, so those and their trends with composition are unchecked. We found no sound measured energy of a peroxide of In, Ga or Zn. In crystals, the enthalpies of making Li₂O₂, SrO₂ and BaO₂ from their metals' oxides and O₂ were compared with measured ones, at 298 K and with r²SCAN's harmonic modes. HSE06's were too high by 0.29 eV for each added O (a root mean square; 49% of their size), which misses our bar of 0.2 eV, DD-PBE0's by 49%, HISS's by 41% and r²SCAN's by 27%. HSE06's changes between metals were off by 17% of the measured changes, within our bar of 50%. In crystalline β-Ga₂O₃ a spin resonance is put down to a hole that traps itself on one O, though that is disputed. r²SCAN's search found none there, which is a miss. HSE06's direct relaxation was added after that, and so doesn't count, but traps one, with its level 0.14 eV (3% of the gap) over the valence edge. HSE06's gap of amorphous InGaZnO₄ is 21% under measured ones, and DD-PBE0's and HISS's are 8 to 9% over."], "members": [{"member": "In:Ga:Zn = 1:0:1, cooled at 10 K/ps", "note": "Over 5 of 7 sites, with a standard error of about 0.17. Those that have it needn't be typical.", "HSE06, relaxed": 1.34}, {"member": "In:Ga:Zn = 2:1:2, cooled at 10 K/ps", "note": "Over 7 of 7 sites, with a standard error of about 0.16.", "HSE06, relaxed": 1.19}, {"member": "In:Ga:Zn = 1:1:1, cooled at 10 K/ps", "note": "Over 8 of 8 sites, with a standard error of about 0.08.", "HSE06, relaxed": 1.14}, {"member": "In:Ga:Zn = 1:2:1, cooled at 10 K/ps", "note": "Over 8 of 8 sites, with a standard error of about 0.08.", "HSE06, relaxed": 1.35}, {"member": "In:Ga:Zn = 1:4:1, cooled at 10 K/ps", "note": "Over 7 of 8 sites, with a standard error of about 0.14.", "HSE06, relaxed": 1.21}]}, {"quantity": "the mean over sites of the level (+1/0) over the valence edge, in eV", "methods_and_checks": ["Plane-wave PAW DFT in our DFT code, in periodic amorphous cells of about 72 metal atoms that a learned potential quenched and r²SCAN relaxed. r²SCAN found the structures, and the hybrids are single points there. DD-PBE0 has 1/ε∞ of exact exchange, and HISS is a double range-separated hybrid. Each site is an O that was chosen for having the largest share of its cell's highest filled level in r²SCAN. \"HSE06, relaxed\" is no single point, but has each structure converged again in HSE06. At each charge DFT relaxed starting structures about the site. Where a first round of those gave a form of the wanted sort, with an even number of electrons, a learned potential proposed more. The lowest form of that sort was taken, which needn't be the lowest in the cell. Where hops were searched, it then settled, step by step, into any lower minimum that it reaches with its charge kept, either over less than 0.2 eV or, if that minimum is no hop away, by a way no higher than its lowest hop. The film wasn't annealed about it. No atom comes or goes, and charge 0 is the perfect film. At +2 two O are bonded, as a peroxide. The first starts lay within about 3.5 Å of the chosen O, and were followed wherever they relaxed to. At +1 one hole is trapped, within 4.2 Å of the chosen O, and may lie on other atoms. A single hole counts as trapped if two atoms have at least 0.45 of its spin in r²SCAN, by Hirshfeld's moments. r²SCAN tends to spread a hole, and to distort the film too little about it. It may find none where a hybrid would, and the hybrids' single points may bind one too weakly. That, or a missed form, would make the correlation energy U too low. So a hole was also relaxed in HSE06 directly, with the metals pushed back from one O near the defect, and the spin set there. It began from r²SCAN's lowest minimum, or from the form with no hole, and r²SCAN's starts may include its result. In \"HSE06, relaxed\", levels and comparisons between sites take the lower of the two forms, unless that hole went over 4.2 Å away. Where it's over 0.1 eV the lower, those comparisons leave out the other methods' values that involve this charge, as a film's means always do. They leave out those values in every method where HSE06's hole didn't stay at the defect, and r²SCAN's lies over 0.2 eV above one that spread or went elsewhere. A formation energy has the Fermi level at the same method's conduction edge and has Kumagai and Oba's correction for a charge's images. A level (q/q′) is the Fermi level at which those charges' lowest forms tie. Unless they say otherwise, levels are counted from the same method's conduction edge in the perfect cell, with its atoms at rest, so a positive one is in the band. The valence edge is that cell's highest filled level, and a level under it means that the holes would rather be in the band. Two charges' forms may lie at different places, and what is calculated from both then includes the energy of that move. A site that has no such form, as one that traps nothing, has no value. Two sites that lead to one form count once. The methods share their sites, so they can agree on a difference that is only the sites' scatter. At 30 sites of ten such defects in three compositions, r²SCAN's search was repeated with up to twice the starts and other random shakes. Of their 55 forms, 51 kept their energy within 0.05 eV. The other four differed by 0.3 to 0.5 eV (20 to 35% of r²SCAN's mean gap), two each way, so a search can miss a lower form. In cells four times as large, relaxed again in r²SCAN at the lower cutoff and with no new search, 55 formation energies moved by 0.13 eV, and 39 levels by 0.12 (root mean squares; both about 9% of that gap). Those of charged added O, of two holes and of two trapped electrons moved by up to 0.5. One lone hole spread further there. At the same structures, 16 r²SCAN levels differed in VASP by 0.04 eV, and 47 formation energies by 0.08 (root mean squares; 3 and 6% of that gap). From each method's conduction edge, 27 two-electron levels of added O, and of N, F or Cl in an O's place, lay on average 0.60 eV higher in r²SCAN than in the RPA with G₀W₀'s edge, and 0.42 higher in HSE06 (20 and 14% of G₀W₀'s gap). DD-PBE0's and HISS's differed from the RPA's by 2 and 4% of it (root mean squares). No energy or level of this defect in an amorphous film was compared with a measurement, so those and their trends with composition are unchecked. We found no sound measured energy of a peroxide of In, Ga or Zn. In crystals, the enthalpies of making Li₂O₂, SrO₂ and BaO₂ from their metals' oxides and O₂ were compared with measured ones, at 298 K and with r²SCAN's harmonic modes. HSE06's were too high by 0.29 eV for each added O (a root mean square; 49% of their size), which misses our bar of 0.2 eV, DD-PBE0's by 49%, HISS's by 41% and r²SCAN's by 27%. HSE06's changes between metals were off by 17% of the measured changes, within our bar of 50%. In crystalline β-Ga₂O₃ a spin resonance is put down to a hole that traps itself on one O, though that is disputed. r²SCAN's search found none there, which is a miss. HSE06's direct relaxation was added after that, and so doesn't count, but traps one, with its level 0.14 eV (3% of the gap) over the valence edge. HSE06's gap of amorphous InGaZnO₄ is 21% under measured ones, and DD-PBE0's and HISS's are 8 to 9% over."], "members": [{"member": "In:Ga:Zn = 1:0:1, cooled at 10 K/ps", "note": "Over 6 of 7 sites, with a standard error of about 0.05.", "HSE06, relaxed": 0.44}, {"member": "In:Ga:Zn = 2:1:2, cooled at 10 K/ps", "note": "Over 7 of 7 sites, with a standard error of about 0.07.", "HSE06, relaxed": 0.58}, {"member": "In:Ga:Zn = 1:1:1, cooled at 10 K/ps", "note": "Over 8 of 8 sites, with a standard error of about 0.06.", "HSE06, relaxed": 0.52}, {"member": "In:Ga:Zn = 1:2:1, cooled at 10 K/ps", "note": "Over 8 of 8 sites, with a standard error of about 0.07.", "HSE06, relaxed": 0.55}, {"member": "In:Ga:Zn = 1:4:1, cooled at 10 K/ps", "note": "Over 7 of 8 sites, with a standard error of about 0.07.", "HSE06, relaxed": 0.58}]}, {"quantity": "the mean over sites of the correlation energy U, which is the second electron's level less the first's, in eV", "methods_and_checks": ["Plane-wave PAW DFT in our DFT code, in periodic amorphous cells of about 72 metal atoms that a learned potential quenched and r²SCAN relaxed. r²SCAN found the structures, and the hybrids are single points there. DD-PBE0 has 1/ε∞ of exact exchange, and HISS is a double range-separated hybrid. Each site is an O that was chosen for having the largest share of its cell's highest filled level in r²SCAN. \"HSE06, relaxed\" is no single point, but has each structure converged again in HSE06. At each charge DFT relaxed starting structures about the site. Where a first round of those gave a form of the wanted sort, with an even number of electrons, a learned potential proposed more. The lowest form of that sort was taken, which needn't be the lowest in the cell. Where hops were searched, it then settled, step by step, into any lower minimum that it reaches with its charge kept, either over less than 0.2 eV or, if that minimum is no hop away, by a way no higher than its lowest hop. The film wasn't annealed about it. No atom comes or goes, and charge 0 is the perfect film. At +2 two O are bonded, as a peroxide. The first starts lay within about 3.5 Å of the chosen O, and were followed wherever they relaxed to. At +1 one hole is trapped, within 4.2 Å of the chosen O, and may lie on other atoms. A single hole counts as trapped if two atoms have at least 0.45 of its spin in r²SCAN, by Hirshfeld's moments. r²SCAN tends to spread a hole, and to distort the film too little about it. It may find none where a hybrid would, and the hybrids' single points may bind one too weakly. That, or a missed form, would make the correlation energy U too low. So a hole was also relaxed in HSE06 directly, with the metals pushed back from one O near the defect, and the spin set there. It began from r²SCAN's lowest minimum, or from the form with no hole, and r²SCAN's starts may include its result. In \"HSE06, relaxed\", levels and comparisons between sites take the lower of the two forms, unless that hole went over 4.2 Å away. Where it's over 0.1 eV the lower, those comparisons leave out the other methods' values that involve this charge, as a film's means always do. They leave out those values in every method where HSE06's hole didn't stay at the defect, and r²SCAN's lies over 0.2 eV above one that spread or went elsewhere. A formation energy has the Fermi level at the same method's conduction edge and has Kumagai and Oba's correction for a charge's images. A level (q/q′) is the Fermi level at which those charges' lowest forms tie. Unless they say otherwise, levels are counted from the same method's conduction edge in the perfect cell, with its atoms at rest, so a positive one is in the band. The valence edge is that cell's highest filled level, and a level under it means that the holes would rather be in the band. Two charges' forms may lie at different places, and what is calculated from both then includes the energy of that move. A site that has no such form, as one that traps nothing, has no value. Two sites that lead to one form count once. The methods share their sites, so they can agree on a difference that is only the sites' scatter. At 30 sites of ten such defects in three compositions, r²SCAN's search was repeated with up to twice the starts and other random shakes. Of their 55 forms, 51 kept their energy within 0.05 eV. The other four differed by 0.3 to 0.5 eV (20 to 35% of r²SCAN's mean gap), two each way, so a search can miss a lower form. In cells four times as large, relaxed again in r²SCAN at the lower cutoff and with no new search, 55 formation energies moved by 0.13 eV, and 39 levels by 0.12 (root mean squares; both about 9% of that gap). Those of charged added O, of two holes and of two trapped electrons moved by up to 0.5. One lone hole spread further there. At the same structures, 16 r²SCAN levels differed in VASP by 0.04 eV, and 47 formation energies by 0.08 (root mean squares; 3 and 6% of that gap). From each method's conduction edge, 27 two-electron levels of added O, and of N, F or Cl in an O's place, lay on average 0.60 eV higher in r²SCAN than in the RPA with G₀W₀'s edge, and 0.42 higher in HSE06 (20 and 14% of G₀W₀'s gap). DD-PBE0's and HISS's differed from the RPA's by 2 and 4% of it (root mean squares). No energy or level of this defect in an amorphous film was compared with a measurement, so those and their trends with composition are unchecked. We found no sound measured energy of a peroxide of In, Ga or Zn. In crystals, the enthalpies of making Li₂O₂, SrO₂ and BaO₂ from their metals' oxides and O₂ were compared with measured ones, at 298 K and with r²SCAN's harmonic modes. HSE06's were too high by 0.29 eV for each added O (a root mean square; 49% of their size), which misses our bar of 0.2 eV, DD-PBE0's by 49%, HISS's by 41% and r²SCAN's by 27%. HSE06's changes between metals were off by 17% of the measured changes, within our bar of 50%. In crystalline β-Ga₂O₃ a spin resonance is put down to a hole that traps itself on one O, though that is disputed. r²SCAN's search found none there, which is a miss. HSE06's direct relaxation was added after that, and so doesn't count, but traps one, with its level 0.14 eV (3% of the gap) over the valence edge. HSE06's gap of amorphous InGaZnO₄ is 21% under measured ones, and DD-PBE0's and HISS's are 8 to 9% over."], "members": [{"member": "In:Ga:Zn = 1:0:1, cooled at 10 K/ps", "note": "Over 5 of 7 sites, with a standard error of about 0.16. Those that have it needn't be typical.", "HSE06, relaxed": -0.85}, {"member": "In:Ga:Zn = 2:1:2, cooled at 10 K/ps", "note": "Over 7 of 7 sites, with a standard error of about 0.12.", "HSE06, relaxed": -0.61}, {"member": "In:Ga:Zn = 1:1:1, cooled at 10 K/ps", "note": "Over 8 of 8 sites, with a standard error of about 0.07.", "HSE06, relaxed": -0.62}, {"member": "In:Ga:Zn = 1:2:1, cooled at 10 K/ps", "note": "Over 8 of 8 sites, with a standard error of about 0.09.", "HSE06, relaxed": -0.8}, {"member": "In:Ga:Zn = 1:4:1, cooled at 10 K/ps", "note": "Over 7 of 8 sites, with a standard error of about 0.16.", "HSE06, relaxed": -0.62}]}, {"quantity": "the mean over sites of the formation energy at charge +2, in eV", "methods_and_checks": ["Plane-wave PAW DFT in our DFT code, in periodic amorphous cells of about 72 metal atoms that a learned potential quenched and r²SCAN relaxed. r²SCAN found the structures, and the hybrids are single points there. DD-PBE0 has 1/ε∞ of exact exchange, and HISS is a double range-separated hybrid. Each site is an O that was chosen for having the largest share of its cell's highest filled level in r²SCAN. \"HSE06, relaxed\" is no single point, but has each structure converged again in HSE06. At each charge DFT relaxed starting structures about the site. Where a first round of those gave a form of the wanted sort, with an even number of electrons, a learned potential proposed more. The lowest form of that sort was taken, which needn't be the lowest in the cell. Where hops were searched, it then settled, step by step, into any lower minimum that it reaches with its charge kept, either over less than 0.2 eV or, if that minimum is no hop away, by a way no higher than its lowest hop. The film wasn't annealed about it. No atom comes or goes, and charge 0 is the perfect film. At +2 two O are bonded, as a peroxide. The first starts lay within about 3.5 Å of the chosen O, and were followed wherever they relaxed to. At +1 one hole is trapped, within 4.2 Å of the chosen O, and may lie on other atoms. A single hole counts as trapped if two atoms have at least 0.45 of its spin in r²SCAN, by Hirshfeld's moments. r²SCAN tends to spread a hole, and to distort the film too little about it. It may find none where a hybrid would, and the hybrids' single points may bind one too weakly. That, or a missed form, would make the correlation energy U too low. So a hole was also relaxed in HSE06 directly, with the metals pushed back from one O near the defect, and the spin set there. It began from r²SCAN's lowest minimum, or from the form with no hole, and r²SCAN's starts may include its result. In \"HSE06, relaxed\", levels and comparisons between sites take the lower of the two forms, unless that hole went over 4.2 Å away. Where it's over 0.1 eV the lower, those comparisons leave out the other methods' values that involve this charge, as a film's means always do. They leave out those values in every method where HSE06's hole didn't stay at the defect, and r²SCAN's lies over 0.2 eV above one that spread or went elsewhere. A formation energy has the Fermi level at the same method's conduction edge and has Kumagai and Oba's correction for a charge's images. A level (q/q′) is the Fermi level at which those charges' lowest forms tie. Unless they say otherwise, levels are counted from the same method's conduction edge in the perfect cell, with its atoms at rest, so a positive one is in the band. The valence edge is that cell's highest filled level, and a level under it means that the holes would rather be in the band. Two charges' forms may lie at different places, and what is calculated from both then includes the energy of that move. A site that has no such form, as one that traps nothing, has no value. Two sites that lead to one form count once. The methods share their sites, so they can agree on a difference that is only the sites' scatter. At 30 sites of ten such defects in three compositions, r²SCAN's search was repeated with up to twice the starts and other random shakes. Of their 55 forms, 51 kept their energy within 0.05 eV. The other four differed by 0.3 to 0.5 eV (20 to 35% of r²SCAN's mean gap), two each way, so a search can miss a lower form. In cells four times as large, relaxed again in r²SCAN at the lower cutoff and with no new search, 55 formation energies moved by 0.13 eV, and 39 levels by 0.12 (root mean squares; both about 9% of that gap). Those of charged added O, of two holes and of two trapped electrons moved by up to 0.5. One lone hole spread further there. At the same structures, 16 r²SCAN levels differed in VASP by 0.04 eV, and 47 formation energies by 0.08 (root mean squares; 3 and 6% of that gap). From each method's conduction edge, 27 two-electron levels of added O, and of N, F or Cl in an O's place, lay on average 0.60 eV higher in r²SCAN than in the RPA with G₀W₀'s edge, and 0.42 higher in HSE06 (20 and 14% of G₀W₀'s gap). DD-PBE0's and HISS's differed from the RPA's by 2 and 4% of it (root mean squares). No energy or level of this defect in an amorphous film was compared with a measurement, so those and their trends with composition are unchecked. We found no sound measured energy of a peroxide of In, Ga or Zn. In crystals, the enthalpies of making Li₂O₂, SrO₂ and BaO₂ from their metals' oxides and O₂ were compared with measured ones, at 298 K and with r²SCAN's harmonic modes. HSE06's were too high by 0.29 eV for each added O (a root mean square; 49% of their size), which misses our bar of 0.2 eV, DD-PBE0's by 49%, HISS's by 41% and r²SCAN's by 27%. HSE06's changes between metals were off by 17% of the measured changes, within our bar of 50%. In crystalline β-Ga₂O₃ a spin resonance is put down to a hole that traps itself on one O, though that is disputed. r²SCAN's search found none there, which is a miss. HSE06's direct relaxation was added after that, and so doesn't count, but traps one, with its level 0.14 eV (3% of the gap) over the valence edge. HSE06's gap of amorphous InGaZnO₄ is 21% under measured ones, and DD-PBE0's and HISS's are 8 to 9% over."], "members": [{"member": "In:Ga:Zn = 1:0:1, cooled at 10 K/ps", "note": "Over 6 of 7 sites, with a standard error of about 0.21.", "r²SCAN": 2.02, "HSE06": 2.31, "DD-PBE0": 2.9, "HISS": 3.22, "HSE06, relaxed": 2.36}, {"member": "In:Ga:Zn = 2:1:2, cooled at 10 K/ps", "note": "Over 7 of 7 sites, with a standard error of about 0.20.", "r²SCAN": 2.6, "HSE06": 2.98, "DD-PBE0": 3.72, "HISS": 3.92, "HSE06, relaxed": 3.03}, {"member": "In:Ga:Zn = 1:1:1, cooled at 10 K/ps", "note": "Over 8 of 8 sites, with a standard error of about 0.12.", "r²SCAN": 3.0, "HSE06": 3.37, "DD-PBE0": 4.2, "HISS": 4.3, "HSE06, relaxed": 3.42}, {"member": "In:Ga:Zn = 1:2:1, cooled at 10 K/ps", "note": "Over 8 of 8 sites, with a standard error of about 0.16.", "r²SCAN": 3.19, "HSE06": 3.6, "DD-PBE0": 4.54, "HISS": 4.56, "HSE06, relaxed": 3.65}, {"member": "In:Ga:Zn = 1:4:1, cooled at 10 K/ps", "note": "Over 8 of 8 sites, with a standard error of about 0.16.", "r²SCAN": 3.61, "HSE06": 4.04, "DD-PBE0": 5.03, "HISS": 4.98, "HSE06, relaxed": 4.09}], "agreement": {"margin": 0.3, "all methods": {"on_each_member's_sign": {"agree": 5, "disagree": 0}, "on_each_pair's_order": {"agree": 9, "disagree": 0, "too_close_to_tell": 1}}, "HSE06 against r²SCAN": {"on_each_member's_sign": {"agree": 5, "disagree": 0}, "on_each_pair's_order": {"agree": 9, "disagree": 0, "too_close_to_tell": 1}, "mean_difference": 0.376, "mean_absolute_difference_as_percent_of_the_mean_size": 13.0, "mean_absolute_difference_in_changes_between_members_as_percent_of_their_mean_size": 8.5}, "DD-PBE0 against r²SCAN": {"on_each_member's_sign": {"agree": 5, "disagree": 0}, "on_each_pair's_order": {"agree": 9, "disagree": 0, "too_close_to_tell": 1}, "mean_difference": 1.19, "mean_absolute_difference_as_percent_of_the_mean_size": 41.4, "mean_absolute_difference_in_changes_between_members_as_percent_of_their_mean_size": 34.7}, "HISS against r²SCAN": {"on_each_member's_sign": {"agree": 5, "disagree": 0}, "on_each_pair's_order": {"agree": 9, "disagree": 0, "too_close_to_tell": 1}, "mean_difference": 1.31, "mean_absolute_difference_as_percent_of_the_mean_size": 45.5, "mean_absolute_difference_in_changes_between_members_as_percent_of_their_mean_size": 10.9}, "HSE06, relaxed against r²SCAN": {"on_each_member's_sign": {"agree": 5, "disagree": 0}, "on_each_pair's_order": {"agree": 9, "disagree": 0, "too_close_to_tell": 1}, "mean_difference": 0.426, "mean_absolute_difference_as_percent_of_the_mean_size": 14.8, "mean_absolute_difference_in_changes_between_members_as_percent_of_their_mean_size": 8.5}}}, {"quantity": "the mean over sites of the formation energy at charge +1, in eV", "methods_and_checks": ["Plane-wave PAW DFT in our DFT code, in periodic amorphous cells of about 72 metal atoms that a learned potential quenched and r²SCAN relaxed. r²SCAN found the structures, and the hybrids are single points there. DD-PBE0 has 1/ε∞ of exact exchange, and HISS is a double range-separated hybrid. Each site is an O that was chosen for having the largest share of its cell's highest filled level in r²SCAN. \"HSE06, relaxed\" is no single point, but has each structure converged again in HSE06. At each charge DFT relaxed starting structures about the site. Where a first round of those gave a form of the wanted sort, with an even number of electrons, a learned potential proposed more. The lowest form of that sort was taken, which needn't be the lowest in the cell. Where hops were searched, it then settled, step by step, into any lower minimum that it reaches with its charge kept, either over less than 0.2 eV or, if that minimum is no hop away, by a way no higher than its lowest hop. The film wasn't annealed about it. No atom comes or goes, and charge 0 is the perfect film. At +2 two O are bonded, as a peroxide. The first starts lay within about 3.5 Å of the chosen O, and were followed wherever they relaxed to. At +1 one hole is trapped, within 4.2 Å of the chosen O, and may lie on other atoms. A single hole counts as trapped if two atoms have at least 0.45 of its spin in r²SCAN, by Hirshfeld's moments. r²SCAN tends to spread a hole, and to distort the film too little about it. It may find none where a hybrid would, and the hybrids' single points may bind one too weakly. That, or a missed form, would make the correlation energy U too low. So a hole was also relaxed in HSE06 directly, with the metals pushed back from one O near the defect, and the spin set there. It began from r²SCAN's lowest minimum, or from the form with no hole, and r²SCAN's starts may include its result. In \"HSE06, relaxed\", levels and comparisons between sites take the lower of the two forms, unless that hole went over 4.2 Å away. Where it's over 0.1 eV the lower, those comparisons leave out the other methods' values that involve this charge, as a film's means always do. They leave out those values in every method where HSE06's hole didn't stay at the defect, and r²SCAN's lies over 0.2 eV above one that spread or went elsewhere. A formation energy has the Fermi level at the same method's conduction edge and has Kumagai and Oba's correction for a charge's images. A level (q/q′) is the Fermi level at which those charges' lowest forms tie. Unless they say otherwise, levels are counted from the same method's conduction edge in the perfect cell, with its atoms at rest, so a positive one is in the band. The valence edge is that cell's highest filled level, and a level under it means that the holes would rather be in the band. Two charges' forms may lie at different places, and what is calculated from both then includes the energy of that move. A site that has no such form, as one that traps nothing, has no value. Two sites that lead to one form count once. The methods share their sites, so they can agree on a difference that is only the sites' scatter. At 30 sites of ten such defects in three compositions, r²SCAN's search was repeated with up to twice the starts and other random shakes. Of their 55 forms, 51 kept their energy within 0.05 eV. The other four differed by 0.3 to 0.5 eV (20 to 35% of r²SCAN's mean gap), two each way, so a search can miss a lower form. In cells four times as large, relaxed again in r²SCAN at the lower cutoff and with no new search, 55 formation energies moved by 0.13 eV, and 39 levels by 0.12 (root mean squares; both about 9% of that gap). Those of charged added O, of two holes and of two trapped electrons moved by up to 0.5. One lone hole spread further there. At the same structures, 16 r²SCAN levels differed in VASP by 0.04 eV, and 47 formation energies by 0.08 (root mean squares; 3 and 6% of that gap). From each method's conduction edge, 27 two-electron levels of added O, and of N, F or Cl in an O's place, lay on average 0.60 eV higher in r²SCAN than in the RPA with G₀W₀'s edge, and 0.42 higher in HSE06 (20 and 14% of G₀W₀'s gap). DD-PBE0's and HISS's differed from the RPA's by 2 and 4% of it (root mean squares). No energy or level of this defect in an amorphous film was compared with a measurement, so those and their trends with composition are unchecked. We found no sound measured energy of a peroxide of In, Ga or Zn. In crystals, the enthalpies of making Li₂O₂, SrO₂ and BaO₂ from their metals' oxides and O₂ were compared with measured ones, at 298 K and with r²SCAN's harmonic modes. HSE06's were too high by 0.29 eV for each added O (a root mean square; 49% of their size), which misses our bar of 0.2 eV, DD-PBE0's by 49%, HISS's by 41% and r²SCAN's by 27%. HSE06's changes between metals were off by 17% of the measured changes, within our bar of 50%. In crystalline β-Ga₂O₃ a spin resonance is put down to a hole that traps itself on one O, though that is disputed. r²SCAN's search found none there, which is a miss. HSE06's direct relaxation was added after that, and so doesn't count, but traps one, with its level 0.14 eV (3% of the gap) over the valence edge. HSE06's gap of amorphous InGaZnO₄ is 21% under measured ones, and DD-PBE0's and HISS's are 8 to 9% over."], "members": [{"member": "In:Ga:Zn = 1:0:1, cooled at 10 K/ps", "note": "Over 6 of 7 sites, with a standard error of about 0.05.", "HSE06, relaxed": 1.6}, {"member": "In:Ga:Zn = 2:1:2, cooled at 10 K/ps", "note": "Over 7 of 7 sites, with a standard error of about 0.06.", "HSE06, relaxed": 1.82}, {"member": "In:Ga:Zn = 1:1:1, cooled at 10 K/ps", "note": "Over 8 of 8 sites, with a standard error of about 0.07.", "HSE06, relaxed": 2.02}, {"member": "In:Ga:Zn = 1:2:1, cooled at 10 K/ps", "note": "Over 8 of 8 sites, with a standard error of about 0.09.", "HSE06, relaxed": 2.22}, {"member": "In:Ga:Zn = 1:4:1, cooled at 10 K/ps", "note": "Over 7 of 8 sites, with a standard error of about 0.08.", "HSE06, relaxed": 2.4}]}]}